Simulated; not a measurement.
{"formula": "Zn2AuInS4", "space_group": "I-42m", "property": "Mössbauer parameters", "of": {"nucleus": "197Au"}, "method": {"name": "r²SCAN", "program": "dft", "known_error": "Those of linear gold(I) were 11 to 38% too small, and those of square-planar gold(III) up to 1.9 mm/s off, most of all where the measured one is near zero."}, "notes": ["Spin–orbit coupling is left out, which can move the gradients at and beside Au and In. In our tests it moved some heavy elements' by next to nothing, and Bi's in Bi₂Se₃ by over half.", "The line was fitted to shifts from −1.47 to +2.45 mm/s, so one outside that range may be further off."], "values": {"sites": {"Au": {"isomer_shift_mm_per_s": null, "quadrupole_splitting_mm_per_s": -0.28, "Vzz_1e21_V_per_m2": -2.67, "asymmetry": 0, "Vzz_axis": "along c"}}}, "structure": {"cell": {"a": 5.559, "c": 11.249}, "sites": [["Zn", "4d", 0, 0.5, 0.25], ["Au", "2a", 0, 0, 0], ["In", "2b", 0, 0, 0.5], ["S", "8i", 0.2479, 0.2479, 0.3644]], "relaxed_in": "r²SCAN", "starting_structure": "a calculated one from the Alexandria database"}, "ground_state": {"method": "r²SCAN", "program": "dft", "energy_above_hull_meV_per_atom": 85, "magnetic_order": "none"}, "notes_on_the_results": {"notes": ["The parameters are for atoms at rest. Velocities are for the γ ray of 77.3 keV. The splitting has the sign of eQVzz, for the ground level's tabulated quadrupole moment Q of +547 mb (Stone, IAEA, INDC(NDS)-0833, 2021).", "At Au the isomer shift comes out as −2.92 mm/s.", "By Löwdin's projections in the DFT code, Au's d orbitals hold 9.81 electrons, and dxy + dx²−y² − (dxz + dyz)/2 − dz² is +0.02, with z along the axis of Vzz. These counts move charge from anions to cations, so they compare only between sites with like neighbours, and to about 0.03 electron. A positive imbalance makes Vzz more positive, but uneven p orbitals, which aren't counted, often outweigh it.", "The isomer shift is against a source in Pt, from the density at the nucleus by a straight line that is fitted to the measured shifts of 12 sites. It misses those by nearly a fifth of their range, so the shift isn't given as a value.", "The remaining notes are on the crystal's structure and ground state.", "At its size, the gap in r²SCAN is typically 20 to 40% too narrow, by our tests, and can be under half the real one."]}, "run_times": {"this_property": ["r²SCAN single point with electric field gradients (8 atoms, 245 k-points): 18 s on 4 vCPUs (Intel Xeon).", "r²SCAN single point (8 atoms, 245 k-points): 13 s on 4 vCPUs (AMD EPYC).", "Together these used 2.1 vCPU-minutes."]}}